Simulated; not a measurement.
{"formula": "BaRu2Ge2", "space_group": "Fddd", "property": "optical response and colour of a metal", "method": {"name": "r²SCAN", "program": "dft", "known_error": "In our tests on 21 metals, its reflectance near 633 nm missed the measured one by 4 percentage points in the median, but by 19 to 28 in copper, TiN and AuAl₂, and in an earlier test by 38 in VN."}, "notes": ["The spectrum is that of independent particles, without local fields or spin–orbit coupling. The free electrons' damping isn't calculated, but taken as 0.1 eV. The transitions between bands are smeared by 0.1 eV, and their lifetimes, which would smooth peaks and dips, are left out.", "A reflectance is a flat surface's at normal incidence, and the colour is that of its mirror reflection in daylight. They and ε are means over polarisations. The film is free-standing and has that mean ε, and the sunlight is AM1.5G. The sphere is far smaller than the wavelength, and a value for a range is a mean over photon energy. The dip is the lowest clear local minimum from 390 to 750 nm, and its place is only rough.", "The lowest plasmon is taken as the first energy at which ε₁ rises through zero with an ε₂ under 2, or under 5 if that zero is sharp. The strongest peak of energy loss can lie far higher. Over 8 eV ε₁ often grazes zero, so the plasmon can be many eV wide, and another zero could have counted. Its energy hasn't been tested against measurement."], "values": {"unscreened_plasma_energy_of_free_electrons_eV": 1.73, "least_unscreened_plasma_energy_over_polarisations_eV": 1.26, "polarisation_of_plasmon_and_onset": "along b", "lowest_plasmon_eV": 12.25, "interband_onset_eV": null, "reflectance_percent": {"450 nm": 43, "550 nm": 50, "633 nm": 44, "650 nm": 43}, "permittivity_at_633_nm": {"ε1": 9.3, "ε2": 16}, "dip_in_reflectance": {"wavelength_nm": 670, "reflectance_percent": 42}, "interband_ε2": {"0.5 eV": 37, "0.75 eV": 29, "1 eV": 25, "1.25 eV": 18, "1.5 eV": 15, "2 eV": 17, "3 eV": 9.1, "5 eV": 6.4}, "colour_CIELAB": {"L*": 75, "a*": -6, "b*": 6, "C*": 8}, "sunlight_absorbed_by_an_opaque_piece_percent": 53, "daylight_through_a_10_nm_film_percent": 26, "width_of_hyperbolic_range_eV": 0.0, "absorption_of_a_small_sphere_in_water_um2_per_um3": {"400 to 700 nm": 17, "700 to 1350 nm": 6.4}, "mean_interband_ε2_from_800_to_2500_nm": 24}, "structure": {"origin_choice": 2, "cell": {"a": 6.479, "b": 10.573, "c": 12.608}, "sites": [["Ba", "8a", 0.125, 0.125, 0.125], ["Ru", "16g", 0.125, 0.125, 0.5011], ["Ge", "16f", 0.125, 0.4487, 0.125]], "relaxed_in": "r²SCAN", "starting_structure": "a calculated one from the Materials Project"}, "ground_state": {"method": "r²SCAN", "program": "dft", "energy_above_hull_meV_per_atom": 0, "magnetic_order": "none"}, "notes_on_the_results": {"notes": ["The free electrons' plasma energy is 1.73 eV (1.8 along a, 2.0 along b and 1.3 along c). The plasmon is given for light polarised along b, where the crystal conducts best. That polarisation's ε₁ first rises through zero at 0.26 eV, but with an ε₂ of 57 that is too damped to count as a plasmon. The lowest zero that is sharp, or has little loss, is the plasmon at 12.25 eV.", "Up to 8 eV, the mean ε₂ of the transitions between bands has local peaks of 37 at 0.5 eV and 19 at 2.2 eV. For light polarised along b, the ε₂ of the transitions between bands is already over 1 at 0.3 eV, the lowest energy that is looked at, so no onset is given. A clear window, in which it stays under 1 just above the plasmon, is looked for only where the plasmon lies under 5 eV.", "At 633 nm, by axis, ε is 7.1 + 12i along a, 12 + 11i along b and 8.7 + 26i along c. Depending on the polarisation, it reflects 40% along a, 39% along b and 54% along c, a contrast of 14 points by the unrounded values.", "The absorption of a small sphere of it in water has no strong, clear peak between 0.5 and 5 eV, but rises to 52 μm² per μm³ by 5 eV. The sphere's plasmon needs ε₁ near −3.5 and a small ε₂.", "From 6.79 eV to 7.81 eV, ε₁ is negative for one polarisation and positive for another, and that is the widest of several such stretches. But to count as hyperbolic it has to be larger in size than ε₂ in both, and no such range is 0.05 eV wide. Within that stretch it comes nearest at 7.30 eV, where ε is 0.49 + 5.9i along a, 0.33 + 5.6i along b and −0.51 + 6.0i along c."]}, "run_times": {"this_property": ["r²SCAN single point with independent-particle optics (10 atoms, 7×7×7 k-mesh, 92 empty bands): 18 min on 4 vCPUs (AMD EPYC)."]}}